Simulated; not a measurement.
{"formula": "CrPd3", "space_group": "Pm-3m", "property": "magnetic ground state among collinear orders", "method": {"name": "r²SCAN", "program": "dft", "known_error": "On metals of V to Ni other than oxides and halides in our tests, it told rightly whether a magnet has a net moment or is an antiferromagnet in 82 of 96, made strong magnets' net moments 14% too large on average, and gave moments to 13 of 22 that have no magnetic order. Its competing phases and elements may have used one too. Put on one zero, their energies agreed within 0.13 meV per atom in nine of ten, but about one magnetic run in fifty ended in another state."}, "notes": ["The moments are spins alone, and a site's is that within a sphere whose radius is about 0.4 of its atom's shortest bond.", "r²SCAN can give a metal moments that are too large, or that the real one lacks, and can choose the wrong order."], "caution": "Some of these results are doubtful; see the notes after them.", "values": {"magnetic_order": "antiferromagnetic", "kind_of_order_is_decided_in_this_method": true, "net_moment_μB_per_formula_unit": 0.0, "site_moments_μB": {"Cr": [3.43, -3.43]}, "list_of_orders": [{"order": "the ground state's order (spins opposed in all of the Cr–Cr pairs at 3.89 Å)", "energy_meV_per_magnetic_atom": -159}, {"order": "parallel spins", "energy_meV_per_magnetic_atom": 0}, {"order": "spins opposed in 1/3 of the Cr–Cr pairs at 3.89 Å", "energy_meV_per_magnetic_atom": 14.3}, {"order": "spins opposed in 2/3 of the Cr–Cr pairs at 3.89 Å", "energy_meV_per_magnetic_atom": 26}]}, "structure": {"cell": {"a": 3.892}, "sites": [["Cr", "1a", 0, 0, 0], ["Pd", "3c", 0, 0.5, 0.5]], "relaxed_in": "r²SCAN", "starting_structure": "a calculated one from the Materials Project"}, "ground_state": {"method": "r²SCAN", "program": "dft", "energy_above_hull_meV_per_atom": 0}, "notes_on_the_results": {"notes": ["By their coarse meshes of k-points, the list's energies can be several meV off.", "Spins are opposed in all of the Cr–Cr pairs at 3.89 Å and in none at 5.50 Å. The spins form alternating (111) layers, 2.2 Å apart.", "This is the lowest state found from four collinear starts. The list's distances and energies, per Cr, are from rougher runs with fewer k-points, on the structure relaxed from parallel spins. With the full k-points, and relaxed only where that promised a gain, this state lies 141 meV per Cr below parallel spins. Relaxing this order promised next to no gain, so its structure is the one to which the parallel start relaxed."]}}